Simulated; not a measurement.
{"formula": "C15H15Cl5Cu5N3S3", "space_group": "Cm", "property": "spin–orbit splittings at the band edges", "method": {"name": "r²SCAN with spin–orbit coupling", "program": "dft", "known_error": "In our tests on 11 semiconductors with no atom heavier than tellurium, r²SCAN's split-off energies were typically 5% under the measured ones (in Carrier and Wei, arXiv:cond-mat/0403409), while its gaps are usually too narrow, and its spin splittings have had only one test against measurement (Sakano et al., arXiv:1205.3005)."}, "notes": ["The bands, and so the gap, were made self-consistent with spin–orbit coupling, with no atom moved.", "Coordinates of k are in the reciprocal axes of the conventional cell.", "The remaining notes are on the crystal's structure and ground state.", "r²SCAN binds monovalent Cu in halides too weakly against divalent Cu and the metal, by 0.3 to 0.5 eV for each Cu atom in our tests against measurement. So it makes the real CuCl, CuBr and CuI unstable, and halides with less Cu too stable.", "r²SCAN+rVV10 puts Cu's and Ag's filled d levels too high, so such a compound's gap is typically 0.6 to 1.1 eV too narrow, and can close."], "structure": {"cell": {"a": 10.654, "b": 20.522, "c": 5.275, "beta": 107}, "sites": [["N", "2a", 0, 0, 0], ["N", "4b", 0.0169, 0.2301, 0.3301], ["H", "2a", 0.0693, 0, 0.9009], ["H", "4b", 0.0181, 0.1909, 0.4514], ["H", "4b", 0.1515, 0.1851, 0.1748], ["H", "4b", 0.1674, 0.281, 0.8933], ["H", "4b", 0.3294, 0.3949, 0.2508], ["H", "4b", 0.3806, 0.123, 0.1966], ["H", "4b", 0.3814, 0.2226, 0.4742], ["H", "4b", 0.4954, 0.3997, -0.0033], ["Cu", "2a", 0.5032, 0, 0.061], ["Cu", "4b", 0.1904, 0.4086, 0.6488], ["Cu", "4b", 0.3326, 0.0626, 0.6409], ["C", "2a", 0.8156, 0, 0.2699], ["C", "4b", 0.0257, 0.3373, 0.0257], ["C", "4b", 0.0952, 0.2291, 0.1712], ["C", "4b", 0.1017, 0.282, 0.0162], ["C", "4b", 0.3625, 0.4413, 0.1962], ["C", "4b", 0.4409, 0.2182, 0.3404], ["C", "4b", 0.4424, 0.1643, 0.1883], ["C", "4b", 0.4554, 0.4427, 0.0619], ["S", "2a", 0.694, 0, 0.4351], ["S", "4b", 0.0338, 0.4074, 0.8429], ["Cl", "2a", 0.33, 0, 0.2697], ["Cl", "4b", 0.1519, 0.1054, 0.6812], ["Cl", "4b", 0.3167, 0.3226, 0.6618]], "relaxed_in": "r²SCAN+rVV10", "starting_structure": "a measured one from the Crystallography Open Database"}, "values": {"r²SCAN_gap_without_the_coupling_eV": 1.62, "r²SCAN_gap_with_the_coupling_eV": 1.61, "valence_top_at": "near k = (0.33, 0, −0.5)", "conduction_bottom_at": "zone-boundary point k = (0, 1, 0)", "valence_spin_splitting_meV": 7, "valence_spin_splitting_coefficient_α_eV_Å": "under 0.05", "conduction_spin_splitting_meV": 0, "conduction_spin_splitting_coefficient_α_eV_Å": "under 0.05"}, "ground_state": {"method": "r²SCAN+rVV10", "program": "dft", "energy_above_hull_meV_per_atom": 190, "magnetic_order": "none"}, "notes_on_the_results": {"notes": ["Without the coupling, neither edge is a threefold level that lies clear of the other bands, so no split-off energy is given.", "Spins at the valence edge: the band's two branches lie 6.7 meV apart. The edge lies 0.184 Å⁻¹ from the zone-boundary point k = (0.5, 0.5, −0.5), where time reversal makes them meet, and 3.9 meV higher than the band there. Near that point they have no splitting that is linear in k, or one with a coefficient under 0.05 eV Å. The fit gives about 0.033, which is too small to be resolved here.", "Spins at the conduction edge: the band's two branches lie within 1 meV of each other. Near the zone-boundary point k = (0, 1, 0) they have no splitting that is linear in k, or one with a coefficient under 0.05 eV Å.", "The remaining notes are on the crystal's structure and ground state.", "Its volume ends 6% smaller than in the measured structure from which it began. The calculation leaves out thermal and zero-point expansion."]}, "run_times": {"this_property": ["r²SCAN single point, 2 runs (46 atoms): 10 s (20 k-points) and 24 s (72 k-points) on 16 vCPUs (AMD EPYC).", "r²SCAN single point with band energies, 3 runs (46 atoms, 20 k-points): from 22 s (bands at 17 k-points) to 33 s (bands at 58 k-points) on 16 vCPUs (AMD EPYC), summing to 78 s.", "r²SCAN+SOC single point with band energies (46 atoms, 20 k-points, with a search for the band edges over many further k-points): 2.4 min on 16 vCPUs (AMD EPYC).", "Together these used 69 vCPU-minutes."]}}